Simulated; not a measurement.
{"formula": "Eu2Cd2As3", "space_group": "C2/m", "property": "relaxed structure and formation energy", "method": {"name": "r²SCAN+rVV10", "program": "dft"}, "notes": ["A learned potential took the relaxation's first steps, and DFT finished it. No distortion of lower symmetry was looked for, except any that an order of spins or orbitals brings, so the crystal may be unstable against one.", "The hull is built from a list of measured and predicted phases of these elements, in the same method. Most of those were relaxed by a learned potential and then loosely by DFT, which in a few left the potential's cell as it was.", "The states at the Fermi level are averaged over about 0.1 eV.", "A label such as Eu1 counts that element's sites, in the structure's order.", "Our list of phases has no other structure of this formula, so none was compared.", "r²SCAN can make the volume of a compound of divalent Eu 5% too small."], "caution": "Some of these results are doubtful; see the notes after them.", "values": {"formation_energy_eV_per_atom": -0.944, "energy_above_hull_meV_per_atom": 6, "cohesive_energy_eV_per_atom": 3.32, "band_gap_eV": 0.0, "states_at_fermi_level_per_eV_per_atom": 0.13, "unenhanced_sommerfeld_coefficient_mJ_per_K2_per_mol_of_atoms": 0.31, "density_g_per_cm3": 7.22, "volume_Å3_per_atom": 24.75, "magnetic_order": "ferromagnetic", "kind_of_order_is_decided_in_this_method": false, "net_moment_μB_per_formula_unit": 13.97, "dimensions_of_bonding": 3, "is_polar": false, "nearest_neighbours_Å": {"As–As": 2.56, "Cd–As": 2.67, "Eu–As": 3.04}, "neighbours": {"Eu1": "7 As at 3.08 to 3.39 Å, 3 Cd (1 at 3.44 and 2 at 3.47 Å) and 1 Eu at 3.76 Å", "Eu2": "6 As at 3.04 to 3.15 Å, 5 Cd (2 at 3.54, 2 at 3.59 and 1 at 3.64 Å) and 1 Eu at 3.76 Å [EuAs₆ octahedron, angles 86 to 94°]", "Cd1": "4 As (1 at 2.67, 2 at 2.70 and 1 at 2.90 Å), 3 Cd (1 at 3.22 and 2 at 3.27 Å) and 3 Eu (1 at 3.44 and 2 at 3.54 Å) [CdAs₄ tetrahedron, angles 105 to 114°]", "Cd2": "4 As (2 at 2.69 and 2 at 2.75 Å), 2 Cd at 3.27 Å and 5 Eu (2 at 3.47, 2 at 3.59 and 1 at 3.64 Å) [CdAs₄ tetrahedron]", "As1": "4 Cd (1 at 2.67, 2 at 2.69 and 1 at 2.90 Å) and 3 Eu (1 at 3.04 and 2 at 3.05 Å)", "As2": "3 Cd (2 at 2.70 and 1 at 2.75 Å) and 4 Eu (1 at 3.08, 1 at 3.15 and 2 at 3.17 Å)", "As3": "1 As at 2.56 Å, 1 Cd at 2.75 Å (As–As–Cd 113°) and 6 Eu (2 at 3.11, 2 at 3.16 and 2 at 3.39 Å)"}, "lowest_mixture_of_other_formulas": [{"formula": "Eu3Cd2As4", "space_group": "C2/m", "share_of_atoms": 0.643, "formation_energy_eV_per_atom": -1.044, "structure_is_by_analogy": true}, {"formula": "EuCd2As2", "space_group": "P-3m1", "share_of_atoms": 0.357, "formation_energy_eV_per_atom": -0.781, "structure_is_from": "the Materials Project"}], "energy_above_that_mixture_meV_per_atom": 6}, "measured": ["Measured at 300 K: a = 16.402 Å, b = 4.445 Å, c = 12.311 Å and β = 126.51° (Wang et al., Journal of Solid State Chemistry, 2013; COD 1562571). The relaxed volume is 3.9% smaller. In the measured cell, the relaxed fractional coordinates put every atom within 0.05 Å of its measured place.", "Measured: volume 25.76 Å³/atom (300 K, diffraction)."], "structure": {"cell": {"a": 16.051, "b": 4.386, "c": 12.2, "beta": 126.2}, "sites": [["Eu", "4i", 0.1041, 0, 0.4519], ["Eu", "4i", 0.23, 0, 0.8274], ["Cd", "4i", 0.0918, 0, 0.1606], ["Cd", "4i", 0.4517, 0, 0.1836], ["As", "4i", 0.1293, 0, 0.9744], ["As", "4i", 0.3378, 0, 0.6798], ["As", "4i", 0.4167, 0, 0.3791]], "relaxed_in": "r²SCAN+rVV10", "before_relaxation": {"source": "a measured one from the Crystallography Open Database", "space_group": "C2/m", "cell": {"a": 16.402, "b": 4.445, "c": 12.311, "beta": 126.51}, "sites": [["Eu", "4i", 0.1063, 0, 0.4527], ["Eu", "4i", 0.2312, 0, 0.8294], ["Cd", "4i", 0.0919, 0, 0.1585], ["Cd", "4i", 0.4541, 0, 0.1847], ["As", "4i", 0.127, 0, 0.971], ["As", "4i", 0.3403, 0, 0.6846], ["As", "4i", 0.4196, 0, 0.3816]]}}, "notes_on_the_results": {"notes": ["Through its 7 As, Eu1 shares faces with 4 Eu, edges with 5 Eu and 3 Cd, and corners with 6 Eu and 7 Cd. Through its 6 As, Eu2 shares a face with 1 Eu, edges with 5 Eu and 5 Cd, and corners with 6 Eu (Eu–As–Eu 134 to 143°) and 7 Cd. Through its 4 As, Cd1 shares edges with 3 Eu and 3 Cd, and corners with 8 Eu and 4 Cd (Cd–As–Cd 109 to 111°). Through its 4 As, Cd2 shares edges with 5 Eu and 2 Cd, and corners with 6 Eu and 4 Cd (Cd–As–Cd 109 to 111°).", "The formation energy is relative to distorted bcc Eu (antiferromagnetic in r²SCAN+rVV10), hcp Cd and grey As.", "The relaxed crystal is itself among the listed phases, one from the Materials Project, and the Materials Project or the COD lists a sample in its space group.", "The magnetic order is undecided, since the lowest states are too close to rank with confidence.", "It has no gap, as the valence and conduction bands overlap, by at least 0.22 eV. r²SCAN puts europium's filled 4f states too high, which often closes a gap, and then makes its magnetic order unreliable. In that functional the crystal's electrons nearly fill whole bands, so the real one may well be a semiconductor.", "r²SCAN+rVV10 can choose the wrong magnetic order in a metal."], "on_the_method": {"known_error": "On compounds with a large volume per atom in our tests, it missed measured formation enthalpies by 0.06 eV per atom and volumes by 1.7% on average. Its competing phases and elements may have used any of our builds. Put on one zero, their energies agreed within 0.13 meV per atom in nine of ten, but about one magnetic run in fifty ended in another state."}}, "run_times": {"relaxation_and_ground_state": ["r²SCAN+rVV10 single point (14 atoms, 30 k-points, spin-polarised): 29 s on 4 vCPUs (AMD EPYC).", "r²SCAN+rVV10 single point, 30 runs (spin-polarised): from 16 s (14 atoms, 135 k-points, light settings) to 97 s (28 atoms, 160 k-points) on 16 vCPUs (AMD EPYC), summing to 17 min.", "r²SCAN+rVV10 relaxation (14 atoms, 120 k-points, spin-polarised, 6 steps): 48 s on 16 vCPUs (AMD EPYC).", "r²SCAN+rVV10 single point with band energies, 5 runs (14 atoms, 320 k-points, spin-polarised): from 54 s (bands at 36 k-points) to 1.8 min (bands at 180 k-points) on 16 vCPUs (AMD EPYC), summing to 5.8 min.", "Together these used 6.2 vCPU-hours."]}}